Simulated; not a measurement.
{"formula": "YMg2As2", "space_group": "P-3m1", "property": "relaxed structure and formation energy", "method": {"name": "r²SCAN", "program": "dft", "known_error": "On compounds other than oxides and halides in our tests, it missed measured formation enthalpies by 0.06 eV per atom and volumes by 1.6% on average. Its competing phases and elements may have used any of our builds. Put on one zero, their energies agreed within 0.13 meV per atom in nine of ten, but about one magnetic run in fifty ended in another state."}, "notes": ["A learned potential took the relaxation's first steps, and DFT finished it. No distortion of lower symmetry was looked for, except any that an order of spins or orbitals brings, so the crystal may be unstable against one.", "The hull is built from a list of measured and predicted phases of these elements, in the same method. Most of those were relaxed by a learned potential and then loosely by DFT, which in a few left the potential's cell as it was.", "In our tests the cohesive energies of 22 transition metals missed by 0.4 eV per atom on average, and a compound carries its elements' errors in proportion.", "The states at the Fermi level are averaged over about 0.1 eV.", "The formation energy is relative to hcp Y (ferromagnetic in r²SCAN, unlike the real metal; the moments lower that metal by about 40 meV per Y atom), hcp Mg and black As (not its usual form).", "Our list of phases has no other structure of this formula, so none was compared."], "values": {"formation_energy_eV_per_atom": -1.029, "energy_above_hull_meV_per_atom": 94, "cohesive_energy_eV_per_atom": 3.69, "band_gap_eV": 0.0, "states_at_fermi_level_per_eV_per_atom": 0.29, "unenhanced_sommerfeld_coefficient_mJ_per_K2_per_mol_of_atoms": 0.69, "density_g_per_cm3": 4.29, "volume_Å3_per_atom": 22.23, "magnetic_order": "none", "dimensions_of_bonding": 3, "is_polar": false, "nearest_neighbours_Å": {"Mg–As": 2.61, "Y–As": 3.02}, "neighbours": {"Y": "6 As at 3.02 Å and 6 Mg at 3.52 Å [YAs₆ octahedron]", "Mg": "4 As (3 at 2.61 and 1 at 2.72 Å), 3 Mg at 3.15 Å and 3 Y at 3.52 Å [MgAs₄ tetrahedron]", "As": "4 Mg (3 at 2.61 and 1 at 2.72 Å) and 3 Y at 3.02 Å"}, "lowest_mixture_of_other_formulas": [{"formula": "Mg3As2", "space_group": "Ia-3", "share_of_atoms": 0.5, "formation_energy_eV_per_atom": -0.794, "structure_is_from": "the Materials Project"}, {"formula": "YAs", "space_group": "Fm-3m", "share_of_atoms": 0.4, "formation_energy_eV_per_atom": -1.816, "structure_is_from": "the Materials Project"}, {"formula": "Mg", "share_of_atoms": 0.1}], "energy_above_that_mixture_meV_per_atom": 94}, "structure": {"cell": {"a": 4.305, "c": 6.926}, "sites": [["Y", "1a", 0, 0, 0], ["Mg", "2d", "1/3", "2/3", 0.3602], ["As", "2d", "1/3", "2/3", 0.7532]], "relaxed_in": "r²SCAN", "before_relaxation": {"source": "a calculated one from the Alexandria database", "space_group": "P-3m1", "cell": {"a": 4.333, "c": 6.965}, "sites": [["Y", "1a", 0, 0, 0], ["Mg", "2d", "1/3", "2/3", 0.36], ["As", "2d", "1/3", "2/3", 0.7556]]}}, "notes_on_the_results": {"notes": ["Through its 6 As, Y shares edges with 6 Y and 6 Mg, and corners with 12 Mg. Through its 4 As, Mg shares edges with 3 Y and 3 Mg, and corners with 6 Y and 6 Mg (Mg–As–Mg 111°).", "No lower state came from starting with parallel or opposed spins."]}, "run_times": {"relaxation_and_ground_state": ["The learned potential PET-MAD, first guess at the structure, which DFT may not use (5 atoms): 10 s on 4 vCPUs (Intel Xeon).", "r²SCAN single point, 8 runs: from 5 s (5 atoms, 320 k-points, light settings) to 16 s (5 atoms, 972 k-points) on 4 vCPUs (Intel Xeon), summing to 70 s.", "r²SCAN single point, 2 runs (10 atoms, spin-polarised, light settings): 8 s (160 k-points) and 9 s (256 k-points) on 16 vCPUs.", "r²SCAN relaxation (5 atoms, 450 k-points, 5 steps): 12 s on 4 vCPUs (Intel Xeon).", "r²SCAN single point with band energies (5 atoms, 450 k-points, bands at 254 k-points): 18 s on 4 vCPUs (Intel Xeon).", "Together these used 12 vCPU-minutes."]}}